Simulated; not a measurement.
{"material": "amorphous SiO₂/largely crystalline HfO₂ with an oxide layer of 75% V and 25% Mg", "family": "dipole layers between amorphous silica and largely crystalline hafnia", "design": {"dopant": "Mg", "codopant": "V", "share": 75}, "added_cations_1e14_per_cm2": {"Mg": 1.81, "V": 5.44}, "method": "Learned potentials made this structure. NEP89 quenched the two films, and PET-MAD relaxed them, and then, with every mass set to 25 u, melted the middle of the stack at 5000 K, held it at 3200 K for 4.5 ps, cooled it to 1400 K in 9 ps and then to 100 K, and relaxed it. r²SCAN at 500 eV (PAW, Γ point, dipole correction) then relaxed it for up to 12 steps, towards 0.12 eV/Å. Atoms tagged 0 stayed where the potentials put them, and those tagged 2 moved as one body. The undoped stacks' and crystalline oxides' values were calculated beforehand in the DFT code, with the same PAW files. A threshold shift is the vacuum step of a blank, which is the same stack with a layer of HfO₂, less this stack's.", "check_against_measurements": "This method missed its check: for six elements, differences between mean shifts were 0.32 V off, where 0.25 was allowed and predicting no change gives 0.44. That supports a large change's direction, and not its size. The other quantities are unchecked. No measured shift was compared for V.", "limits": "There is no silicon channel, gate metal or fixed charge, and the layer was put at the interface by hand. The potentials have no explicit long-range electrostatics. PET-MAD's energies favour large dipoles more than r²SCAN's do, so it probably exaggerates differences between layers. The slab's free faces can set its gap. The melt's height is fixed by an assumed volume for each oxide, which the added thickness mostly repeats.", "note": "This is one small glass. Its step scatters from glass to glass by 0.6 to 1.2 V, depending on the layer, so only the mean of many is a prediction. A state's shares are as the DFT code divides it among the atoms, and another division would give other shares.", "zero_of_the_shifts": "The blank only adds HfO₂ to HfO₂, which should shift nothing, yet its vacuum step lies 0.26 ± 0.05 V from that of the stack with no layer, for an unknown cause. So the zero of these shifts is unsure by about that much, and those from the blank were mostly more negative than the measured ones. This layer's mean shift is negative from the blank and positive from the stack with no layer, so the calculation doesn't show which way it moves a threshold.", "threshold_shift_of_all_cells_V": {"mean": -0.154, "standard_error": 0.07, "cells": 122, "mean_from_the_stack_with_no_layer": 0.121}, "r2SCAN": {"vacuum_step_hafnia_less_silica_eV": -0.299, "slab_gap_eV": 1.71, "highest_filled_state_shares": {"O": 0.94, "Si": 0.0, "Hf": 0.04, "Mg": 0.0, "V": 0.02}, "lowest_empty_state_shares": {"O": 0.28, "Si": 0.02, "Hf": 0.0, "Mg": 0.0, "V": 0.7}, "threshold_shift_V": -1.293, "largest_force_left_eV_per_angstrom": 0.103, "dopants": {"Mg": {"effective_coordination_number": 4.83, "oxygen_bond_angstrom": 2.029, "share_of_its_oxygens_on_Si": 0.25, "share_of_its_oxygens_on_Hf": 0.12}, "V": {"effective_coordination_number": 4.13, "oxygen_bond_angstrom": 1.738, "share_of_its_oxygens_on_Si": 0.23, "share_of_its_oxygens_on_Hf": 0.54}}, "Si_O_Si_bridges": 44, "oxygens_on_one_Si": 8, "O_O_bonds": 0}, "structure_from_the_learned_potentials": {"cell_angstrom": [10.5, 10.5, 29.0], "elements": "O O O Si O Si O Si O O O Si Si O Si O Si O O Si O O O Si Si O O O Si Si O Si O Si O Si O Si O Si O O Si O Si O O O O Si O O O O O O O O O O Si O Si O Si O O O O O Si O O O O O Hf O Hf Hf Hf Hf O O O O Hf O O Hf O O Hf O O Hf O O Hf O O O Hf O O O O Hf O Hf Hf O O O Hf O Hf O Hf O Hf O O Hf O O O O O O O O O O Hf Hf O Hf O Hf O O Hf O O O O O O O Mg V V O O V O V V O O Mg V O O O O O O", "tags": "0001011001011100000101101101110001101010100110110100101011000011010100011111211122112121222222122211211121212212221112121112222121121121221221121111111111111111111111111", "positions_angstrom": [[5.747, 2.725, 7.35], [1.735, 3.892, 5.381], [0.318, 4.396, 7.528], [6.338, 2.974, 8.82], [6.294, 5.914, 7.21], [3.784, 4.256, 10.291], [2.419, 4.18, 9.384], [0.259, 4.372, 5.9], [9.318, 0.576, 5.12], [8.25, 5.118, 11.482], [5.131, 6.697, 5.114], [9.425, 8.978, 10.836], [0.973, 4.799, 8.948], [1.571, 1.746, 12.271], [8.843, 1.992, 5.78], [10.344, 5.91, 5.497], [7.461, 5.685, 8.312], [9.013, 8.357, 5.759], [1.593, 8.544, 7.484], [4.77, 7.21, 11.074], [6.5, 4.325, 5.159], [5.059, 8.394, 9.955], [10.362, 9.816, 11.87], [5.953, 2.95, 5.761], [1.275, 7.994, 8.962], [6.226, 6.811, 11.867], [3.918, 0.04, 8.346], [10.33, 4.263, 9.982], [9.778, 4.595, 11.445], [4.012, 8.879, 8.775], [9.634, 3.344, 5.29], [9.035, 6.769, 5.961], [1.346, 0.962, 8.152], [2.69, 2.82, 12.937], [7.883, 2.976, 14.205], [6.416, 5.857, 5.58], [10.442, 8.583, 9.648], [2.049, 9.017, 6.001], [7.028, 1.662, 9.481], [10.226, 0.905, 8.183], [7.262, 6.607, 9.591], [4.352, 7.884, 7.453], [3.193, 3.701, 6.109], [1.146, 6.4, 8.99], [7.652, 6.578, 11.147], [0.735, 9.336, 5.144], [2.651, 8.508, 9.648], [1.987, 4.173, 13.583], [9.304, 1.963, 7.349], [8.851, 2.301, 13.145], [8.743, 6.346, 7.534], [9.842, 10.011, 7.456], [3.5, 3.468, 11.682], [4.4, 3.028, 5.196], [8.136, 9.88, 10.411], [3.531, 5.275, 6.59], [5.076, 3.494, 9.676], [3.368, 1.956, 14.072], [7.236, 1.981, 5.445], [2.794, 10.474, 6.108], [9.833, 9.723, 5.856], [7.792, 6.409, 5.006], [8.219, 1.006, 10.354], [8.136, 1.606, 11.855], [3.943, 6.858, 6.216], [9.711, 1.185, 9.697], [7.516, 4.09, 8.629], [8.771, 7.672, 11.519], [2.828, 7.73, 5.403], [3.059, 2.506, 7.231], [2.815, 0.906, 7.461], [4.292, 5.154, 18.751], [4.391, 9.558, 14.504], [5.173, 7.634, 17.584], [10.318, 5.827, 17.83], [6.322, 4.328, 16.462], [0.478, 5.65, 23.564], [4.218, 5.823, 10.399], [9.072, 4.131, 18.748], [0.454, 1.592, 19.883], [2.229, 8.314, 22.459], [7.477, 5.65, 23.564], [1.678, 7.03, 13.766], [10.339, 5.565, 14.866], [7.478, 6.903, 21.98], [7.187, 5.205, 18.91], [9.227, 8.314, 22.462], [5.787, 2.823, 20.283], [7.475, 4.179, 22.176], [5.724, 3.063, 22.466], [0.476, 9.429, 22.176], [9.226, 4.502, 23.991], [7.478, 0.398, 23.57], [7.475, 1.652, 21.988], [0.093, 8.463, 18.394], [0.477, 0.397, 23.57], [5.732, 9.751, 23.991], [2.227, 4.5, 23.993], [5.771, 3.818, 18.394], [2.365, 2.769, 20.351], [7.48, 9.431, 22.172], [2.522, 7.661, 17.844], [7.627, 6.884, 19.885], [7.561, 2.736, 18.337], [5.722, 1.695, 23.942], [2.057, 0.376, 19.834], [2.225, 6.943, 23.931], [0.484, 6.938, 19.747], [5.727, 6.945, 23.934], [3.976, 5.65, 23.562], [2.499, 3.966, 18.686], [3.974, 4.177, 22.174], [9.225, 9.749, 23.994], [9.228, 1.693, 23.942], [1.965, 9.553, 18.215], [9.257, 8.19, 20.389], [6.012, 9.338, 18.464], [2.224, 1.69, 23.944], [4.057, 0.662, 15.524], [5.724, 4.504, 23.988], [3.97, 1.141, 19.902], [7.828, 0.074, 18.335], [1.632, 9.994, 13.87], [2.225, 3.06, 22.468], [0.477, 6.902, 21.978], [3.977, 6.903, 21.978], [2.229, 9.748, 23.989], [5.859, 0.274, 19.994], [9.229, 6.943, 23.936], [5.467, 9.992, 16.649], [2.137, 8.125, 20.336], [0.477, 1.65, 21.986], [2.039, 5.638, 19.653], [7.839, 8.229, 18.429], [9.225, 3.062, 22.467], [3.727, 7.122, 19.279], [3.974, 1.651, 21.986], [5.73, 8.314, 22.459], [9.367, 5.645, 20.104], [3.979, 0.397, 23.569], [3.982, 9.43, 22.175], [9.142, 2.818, 20.353], [7.491, 1.469, 19.897], [0.477, 4.177, 22.176], [3.974, 7.514, 12.402], [9.556, 3.719, 16.661], [5.588, 2.049, 15.428], [3.928, 7.188, 15.171], [5.484, 4.474, 13.923], [2.548, 0.14, 16.676], [5.241, 6.441, 13.762], [9.247, 9.643, 18.949], [0.662, 0.418, 12.961], [0.512, 3.239, 18.734], [9.243, 0.231, 20.353], [6.321, 3.489, 14.99], [5.742, 7.835, 20.153], [0.982, 5.608, 13.572], [5.121, 8.199, 15.834], [4.047, 2.484, 18.3], [3.963, 9.697, 18.943], [3.009, 8.444, 13.785], [0.219, 4.878, 16.482], [9.867, 3.401, 12.506], [6.419, 7.605, 15.02], [1.821, 4.345, 16.722], [0.254, 5.777, 11.994], [9.847, 1.184, 13.847], [0.007, 0.306, 18.282]]}, "structure_after_r2SCAN": {"cell_angstrom": [10.5, 10.5, 29.0], "elements": "O O O Si O Si O Si O O O Si Si O Si O Si O O Si O O O Si Si O O O Si Si O Si O Si O Si O Si O Si O O Si O Si O O O O Si O O O O O O O O O O Si O Si O Si O O O O O Si O O O O O Hf O Hf Hf Hf Hf O O O O Hf O O Hf O O Hf O O Hf O O Hf O O O Hf O O O O Hf O Hf Hf O O O Hf O Hf O Hf O Hf O O Hf O O O O O O O O O O Hf Hf O Hf O Hf O O Hf O O O O O O O Mg V V O O V O V V O O Mg V O O O O O O", "tags": "0001011001011100000101101101110001101010100110110100101011000011010100011111211122112121222222122211211121212212221112121112222121121121221221121111111111111111111111111", "positions_angstrom": [[5.747, 2.725, 7.35], [1.735, 3.892, 5.381], [0.318, 4.396, 7.528], [6.308, 3.023, 8.834], [6.294, 5.914, 7.21], [3.789, 4.435, 10.29], [2.474, 4.401, 9.311], [0.259, 4.372, 5.9], [9.318, 0.576, 5.12], [8.361, 5.216, 11.521], [5.131, 6.697, 5.114], [9.472, 9.102, 10.877], [0.96, 4.878, 8.941], [1.627, 1.753, 12.372], [8.843, 1.992, 5.78], [10.344, 5.91, 5.497], [7.461, 5.685, 8.312], [9.013, 8.357, 5.759], [1.593, 8.544, 7.484], [4.858, 7.39, 11.153], [6.5, 4.325, 5.159], [5.118, 8.463, 9.921], [10.386, 9.903, 11.955], [5.953, 2.95, 5.761], [1.269, 8.058, 8.981], [6.336, 6.956, 11.873], [3.918, 0.04, 8.346], [10.4, 4.304, 10.032], [9.894, 4.698, 11.506], [4.033, 8.887, 8.771], [9.634, 3.344, 5.29], [9.035, 6.769, 5.961], [1.346, 0.962, 8.152], [2.771, 2.87, 12.906], [7.91, 3.129, 14.229], [6.416, 5.857, 5.58], [10.508, 8.776, 9.68], [2.049, 9.017, 6.001], [6.982, 1.728, 9.549], [10.226, 0.905, 8.183], [7.279, 6.6, 9.595], [4.352, 7.884, 7.453], [3.193, 3.701, 6.109], [0.987, 6.487, 8.984], [7.732, 6.645, 11.135], [0.735, 9.336, 5.144], [2.683, 8.486, 9.642], [2.011, 4.118, 13.666], [9.304, 1.963, 7.349], [8.894, 2.436, 13.193], [8.743, 6.346, 7.534], [9.842, 10.011, 7.456], [3.427, 3.57, 11.601], [4.4, 3.028, 5.196], [8.155, 9.982, 10.493], [3.531, 5.275, 6.59], [5.076, 3.684, 9.638], [3.707, 2.067, 13.876], [7.236, 1.981, 5.445], [2.794, 10.474, 6.108], [9.833, 9.723, 5.856], [7.792, 6.409, 5.006], [8.225, 1.109, 10.398], [8.193, 1.758, 11.878], [3.943, 6.858, 6.216], [9.702, 1.238, 9.684], [7.516, 4.09, 8.629], [8.86, 7.738, 11.466], [2.828, 7.73, 5.403], [3.059, 2.506, 7.231], [2.815, 0.906, 7.461], [4.656, 5.941, 18.785], [4.459, 9.91, 14.693], [5.584, 8.339, 17.686], [10.656, 6.561, 17.807], [6.766, 4.964, 16.464], [0.857, 6.481, 23.632], [4.205, 5.984, 10.59], [9.419, 4.915, 18.82], [0.83, 2.392, 19.964], [2.608, 9.146, 22.528], [7.856, 6.482, 23.632], [2.24, 6.931, 13.626], [10.643, 5.999, 14.853], [7.857, 7.734, 22.049], [7.532, 6.0, 18.973], [9.606, 9.145, 22.53], [6.158, 3.638, 20.344], [7.854, 5.01, 22.245], [6.103, 3.894, 22.534], [0.855, 10.26, 22.245], [9.604, 5.334, 24.06], [7.857, 1.229, 23.638], [7.854, 2.483, 22.057], [0.466, 9.226, 18.474], [0.856, 1.228, 23.639], [6.111, 10.582, 24.06], [2.606, 5.332, 24.062], [6.138, 4.593, 18.453], [2.742, 3.593, 20.419], [7.859, 10.263, 22.241], [2.955, 8.488, 17.897], [7.979, 7.68, 19.947], [7.919, 3.516, 18.417], [6.101, 2.526, 24.011], [2.441, 1.19, 19.941], [2.604, 7.774, 24.0], [0.857, 7.729, 19.84], [6.106, 7.777, 24.002], [4.355, 6.482, 23.63], [2.872, 4.755, 18.746], [4.352, 5.008, 22.242], [9.604, 10.58, 24.063], [9.608, 2.524, 24.011], [2.318, 10.342, 18.342], [9.616, 9.021, 20.449], [6.371, 10.13, 18.499], [2.603, 2.522, 24.013], [4.329, 1.144, 15.593], [6.103, 5.336, 24.056], [4.353, 1.965, 19.979], [8.192, 0.857, 18.413], [1.601, 10.037, 14.03], [2.604, 3.891, 22.537], [0.856, 7.733, 22.047], [4.356, 7.734, 22.047], [2.608, 10.58, 24.058], [6.235, 1.071, 20.051], [9.608, 7.775, 24.004], [5.844, 10.606, 16.605], [2.517, 8.949, 20.377], [0.856, 2.482, 22.055], [2.409, 6.453, 19.692], [8.22, 9.012, 18.49], [9.604, 3.894, 22.536], [4.104, 7.884, 19.354], [4.353, 2.483, 22.055], [6.109, 9.146, 22.528], [9.731, 6.473, 20.138], [4.358, 1.229, 23.638], [4.36, 10.262, 22.244], [9.509, 3.628, 20.421], [7.858, 2.256, 19.978], [0.856, 5.008, 22.245], [4.237, 7.957, 12.486], [9.903, 4.342, 16.789], [5.541, 2.813, 15.686], [4.276, 7.552, 15.339], [5.762, 4.99, 13.984], [2.799, 0.897, 16.732], [5.544, 6.945, 13.865], [9.609, 10.415, 19.042], [0.676, 0.476, 13.085], [0.883, 4.053, 18.836], [9.607, 1.035, 20.437], [6.537, 4.012, 15.087], [6.103, 8.65, 20.203], [1.237, 5.689, 13.568], [5.401, 8.721, 15.914], [4.409, 3.295, 18.39], [4.35, 10.578, 18.94], [3.178, 8.654, 13.987], [0.559, 5.504, 16.548], [9.948, 3.508, 12.57], [6.694, 8.201, 15.034], [2.186, 5.036, 16.764], [0.419, 5.856, 12.017], [9.86, 1.293, 13.908], [0.383, 1.089, 18.388]]}, "run_times": ["melt and quench of 2 cells with the learned potential PET-MAD, 64 runs (169 atoms): 4,422 to 5,879 s each on 4 vCPUs (AMD EPYC).", "r²SCAN relaxation, 128 runs (169 atoms): 109 to 1,428 s each on 16 vCPUs (AMD EPYC, Intel Xeon).", "HSE06 single point, 4 runs (169 atoms): 686 to 1,022 s each on 16 vCPUs (AMD EPYC)."]}